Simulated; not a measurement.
{"formula": "Tl2BeSnF6", "space_group": "P1", "property": "Bader charges", "method": {"name": "r²SCAN, with Bader's analysis of the density", "program": "our DFT code", "known_error": "In our tests on over 100 crystals, our DFT code's and VASP's mean charges of an element differed by 0.01 e in the median, and by about 0.3 e at most, in perchlorates, where our DFT code's match a calculation with all the electrons."}, "notes": ["Sites are numbered by element in the order of the structure's list, and are given only where an element's atoms differ by 0.05 e or more.", "A Bader charge is not an oxidation state: in a salt it's usually smaller, and in an alloy it also counts how the atoms share the space.", "Our own script averages the atoms' charges, and gives any maximum of the density on a bond between two like atoms of a non-metal or metalloid to those atoms.", "The values leave out spin–orbit coupling.", "The remaining notes are on the crystal's structure and ground state.", "Without spin–orbit coupling, the gap in r²SCAN of a halide of Tl or Pb is typically about 10% too narrow.", "With spin–orbit coupling a gap in r²SCAN is usually too narrow, so it needn't be nearer the real one than the gap without."], "caution": "The crystal's structure or ground state is in some doubt; see the notes after the results.", "structure": {"cell": {"a": 5.704, "b": 5.237, "c": 6.969, "alpha": 110.6, "beta": 110.92, "gamma": 91.03}, "sites": [["Tl", "1a", 0, 0, 0], ["Tl", "1a", 0.2513, 0.8261, 0.5881], ["Be", "1a", 0.708, 0.5045, 1.0115], ["Sn", "1a", 0.6176, 1.2406, 0.3982], ["F", "1a", 0.5777, 0.3291, 1.0971], ["F", "1a", 0.5893, 0.76, 0.0003], ["F", "1a", 0.7184, 0.6634, 0.5478], ["F", "1a", 0.6913, 0.3049, 0.7755], ["F", "1a", 0.99, 0.2243, 0.4519], ["F", "1a", 0.9966, 0.5871, 0.1617]], "relaxed_in": "r²SCAN", "starting_structure": "a calculated one from the Alexandria database"}, "values": {"mean_charges_e": {"Tl": 0.86, "Be": 1.78, "Sn": 1.6, "F": -0.85}, "charges_of_unlike_sites_e": {"F1": -0.87, "F2": -0.88, "F3": -0.8, "F4": -0.88, "F5": -0.79, "F6": -0.87}, "mean_basin_volumes_Å3": {"Tl": 29.0, "Be": 1.3, "Sn": 22.5, "F": 15.7}}, "ground_state": {"method": "r²SCAN", "program": "our DFT code", "energy_above_hull_meV_per_atom": 38, "magnetic_order": "none"}, "notes_on_the_results": {"notes": ["The remaining notes are on the crystal's structure and ground state.", "The crystal's relaxation moved far from the starting structure."]}, "run_times": {"this_property": ["Our DFT code, r²SCAN single point with Bader charges (10 atoms, 245 k-points): 15 s on 16 vCPUs (Intel Xeon)."]}}